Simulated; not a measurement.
{"formula": "HfCoZn3", "space_group": "P2_1/m", "property": "optical response and colour of a metal", "method": {"name": "r²SCAN", "program": "dft", "known_error": "In our tests on 21 metals, its reflectance near 633 nm missed the measured one by 4 percentage points in the median, but by 19 to 28 in copper, TiN and AuAl₂, and in an earlier test by 38 in VN."}, "notes": ["The spectrum is that of independent particles, without local fields or spin–orbit coupling. The free electrons' damping isn't calculated, but taken as 0.1 eV. The transitions between bands are smeared by 0.1 eV, and their lifetimes, which would smooth peaks and dips, are left out.", "A reflectance is a flat surface's at normal incidence, and the colour is that of its mirror reflection in daylight. They and ε are means over polarisations. The film is free-standing and has that mean ε, and the sunlight is AM1.5G. The sphere is far smaller than the wavelength, and a value for a range is a mean over photon energy.", "The lowest plasmon is taken as the first energy at which ε₁ rises through zero with an ε₂ under 2, or under 5 if that zero is sharp. The strongest peak of energy loss can lie far higher. Over 8 eV ε₁ often grazes zero, so the plasmon can be many eV wide, and another zero could have counted. Its energy hasn't been tested against measurement.", "The remaining notes are on the crystal's structure and ground state.", "r²SCAN puts the magnetic metals Cr, Fe and Co too low in energy beside many of their compounds, so one that has been made can seem unstable, most of all where that element is among its competing phases."], "structure": {"cell": {"a": 4.76, "b": 4.975, "c": 6.614, "beta": 109.67}, "sites": [["Hf", "2e", 0.0976, 0.25, 0.3896], ["Co", "2e", 0.6709, 0.25, 0.5314], ["Zn", "2e", 0.0418, 0.25, 0.8964], ["Zn", "4f", 0.4883, 0.5017, 0.1916]], "relaxed_in": "r²SCAN", "starting_structure": "a calculated one from the Alexandria database"}, "values": {"unscreened_plasma_energy_of_free_electrons_eV": 3.46, "least_unscreened_plasma_energy_over_polarisations_eV": 3.11, "polarisation_of_plasmon_and_onset": "in the direction in which the crystal conducts best", "lowest_plasmon_eV": 15.33, "interband_onset_eV": null, "reflectance_percent": {"450 nm": 57, "550 nm": 57, "633 nm": 58, "650 nm": 59}, "permittivity_at_633_nm": {"ε1": -1.3, "ε2": 25}, "interband_ε2": {"0.5 eV": 91, "0.75 eV": 50, "1 eV": 44, "1.25 eV": 38, "1.5 eV": 30, "2 eV": 24, "3 eV": 16, "5 eV": 8.8}, "plasmonic_quality_−ε1/ε2_at_633_nm": 0.05, "colour_CIELAB": {"L*": 80, "a*": 1, "b*": 0, "C*": 1}, "sunlight_absorbed_by_an_opaque_piece_percent": 39, "daylight_through_a_10_nm_film_percent": 19, "width_of_hyperbolic_range_eV": 0.0, "absorption_of_a_small_sphere_in_water_um2_per_um3": {"400 to 700 nm": 13, "700 to 1350 nm": 4.2}, "mean_interband_ε2_from_800_to_2500_nm": 46}, "ground_state": {"method": "r²SCAN", "program": "dft", "energy_above_hull_meV_per_atom": 40, "magnetic_order": "none"}, "notes_on_the_results": {"notes": ["The free electrons' plasma energy is 3.46 eV (3.7 along b, 3.6 along c and 3.1 perpendicular to the bc plane). The plasmon is given for light polarised in the direction in which the crystal conducts best. That polarisation's ε₁ first rises through zero at 0.73 eV, but with an ε₂ of 54 that is too damped to count as a plasmon. The lowest zero that is sharp, or has little loss, is the plasmon at 15.33 eV.", "For light polarised in the direction in which the crystal conducts best, the ε₂ of the transitions between bands is already over 1 at 0.3 eV, the lowest energy that is looked at, so no onset is given. A clear window, in which it stays under 1 just above the plasmon, is looked for only where the plasmon lies under 5 eV.", "At 633 nm, by axis, ε is −4.5 + 23i at 7° from c, −1.9 + 25i along b and 2.6 + 25i nearly perpendicular to the bc plane. Depending on the polarisation, the reflectance runs from 56 to 59%, a contrast of 3 points.", "The absorption of a small sphere of it in water has no strong, clear peak between 0.5 and 5 eV, but rises to 60 μm² per μm³ by 5 eV. The sphere's plasmon needs ε₁ near −3.5 and a small ε₂.", "From 0.73 eV to 2.71 eV, ε₁ is negative for one polarisation and positive for another, and that is the widest of several such stretches. But to count as hyperbolic it has to be larger in size than ε₂ in both, and no such range is 0.05 eV wide. Within that stretch it comes nearest at 1.18 eV, where ε is −9.4 + 45i at 11° from a and 6.5 + 31i at 31° from c."]}, "run_times": {"this_property": ["r²SCAN single point with independent-particle optics (10 atoms, 420 k-points, 210-point k-mesh for the optics, 146 bands, k·p interpolation between the k-points): 40 s on 16 vCPUs (AMD EPYC)."]}}